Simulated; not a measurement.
{"formula": "LiPb2Br6", "space_group": "Pnnm", "property": "relaxed structure and formation energy", "method": {"name": "r²SCAN+rVV10", "program": "dft"}, "notes": ["A learned potential took the relaxation's first steps, and DFT finished it. No distortion of lower symmetry was looked for, except any that an order of spins or orbitals brings, so the crystal may be unstable against one.", "The values with spin–orbit coupling rest on a further run, with no atom moved. All the others leave it out. In our tests on four compounds of Pb, formation energies lay 0.12 eV per atom below measured enthalpies on average without the coupling, and 0.03 below with it.", "The hull is built from a list of measured and predicted phases of these elements, in the same method. Most of those were relaxed by a learned potential and then loosely by DFT, which in a few left the potential's cell as it was.", "Without spin–orbit coupling, which lowers free atoms of Tl, Pb, Bi and Po, the cohesive energy is too high.", "The states at the Fermi level are averaged over about 0.1 eV.", "A label such as Br1 counts that element's sites, in the structure's order.", "The formation energy is relative to bcc Li, fcc Pb and solid Br₂.", "Our list of phases has no other structure of this formula, so none was compared."], "caution": "Some of these results are doubtful; see the notes after them.", "values": {"formation_energy_eV_per_atom": -1.005, "energy_above_hull_meV_per_atom": 84, "cohesive_energy_eV_per_atom": 2.86, "band_gap_eV": 0.0, "states_at_fermi_level_per_eV_per_atom": 0.68, "unenhanced_sommerfeld_coefficient_mJ_per_K2_per_mol_of_atoms": 1.6, "density_g_per_cm3": 5.25, "volume_Å3_per_atom": 31.64, "magnetic_order": "none", "formation_energy_with_spin_orbit_eV_per_atom": -0.949, "band_gap_with_spin_orbit_eV": 0.0, "states_at_fermi_level_with_spin_orbit_per_eV_per_atom": 0.64, "dimensions_of_bonding": 3, "is_polar": false, "nearest_neighbours_Å": {"Li–Br": 2.73, "Pb–Br": 2.92}, "neighbours": {"Li": "6 Br (2 at 2.73 and 4 at 2.74 Å) [LiBr₆ octahedron, angles 86 to 94°]", "Pb": "6 Br (2 at 2.92, 2 at 2.93 and 2 at 2.95 Å) [PbBr₆ octahedron, angles 83 to 94°]", "Br1": "1 Li at 2.73 Å and 2 Pb at 2.95 Å", "Br2": "1 Li at 2.74 Å and 2 Pb at 2.92 and 2.93 Å"}, "lowest_mixture_of_other_formulas": [{"formula": "PbBr2", "space_group": "Pnma", "share_of_atoms": 0.667, "formation_energy_eV_per_atom": -1.055, "structure_is_from": "the Materials Project"}, {"formula": "LiBr", "space_group": "Fm-3m", "share_of_atoms": 0.222, "formation_energy_eV_per_atom": -1.736, "structure_is_from": "the Materials Project"}, {"formula": "Br2", "share_of_atoms": 0.111}], "energy_above_that_mixture_meV_per_atom": 84}, "structure": {"cell": {"a": 6.569, "b": 7.1, "c": 12.211}, "sites": [["Li", "2a", 0, 0, 0], ["Pb", "4f", 0, 0.5, 0.1724], ["Br", "4g", 0.242, 0.3125, 0], ["Br", "8h", 0.2503, 0.8375, 0.1525]], "relaxed_in": "r²SCAN+rVV10", "before_relaxation": {"source": "a calculated one from the Alexandria database", "space_group": "Pnnm", "cell": {"a": 6.918, "b": 7.227, "c": 12.395}, "sites": [["Li", "2a", 0, 0, 0], ["Pb", "4f", 0, 0.5, 0.1764], ["Br", "4g", 0.2193, 0.3107, 0], ["Br", "8h", 0.2416, 0.8351, 0.157]]}}, "notes_on_the_results": {"notes": ["Through its 6 Br, Li shares edges with 4 Pb, and corners with 4 Pb. Through its 6 Br, Pb shares edges with 2 Li and 1 Pb, and corners with 2 Li and 4 Pb (Pb–Br–Pb 125°).", "No lower state came from starting with parallel or opposed spins.", "In our runs, under 1% of the halogen-rich crystals that began from a measured structure were metals without moments. So the real crystal may distort, split its valences or take moments, and have a gap, though HSE06 seldom opened one in such a metal's own structure."], "on_the_method": {"known_error": "On compounds with a large volume per atom in our tests, it missed measured formation enthalpies by 0.06 eV per atom and volumes by 1.7% on average. Its competing phases and elements may have used any of our builds. Put on one zero, their energies agreed within 0.13 meV per atom in nine of ten, but about one magnetic run in fifty ended in another state."}}, "run_times": {"relaxation_and_ground_state": ["The learned potential PET-MAD, first guess at the structure, which DFT may not use (18 atoms): 17 s on 4 vCPUs (AMD EPYC).", "r²SCAN+rVV10 single point, 3 runs (18 atoms): from 16 s (36 k-points, light settings) to 35 s (18 k-points, spin-polarised) on 4 vCPUs (Intel Xeon), summing to 70 s.", "r²SCAN+rVV10 single point, 8 runs: from 10 s (18 atoms, 36 k-points, spin-polarised, light settings) to 40 s (36 atoms, 16 k-points, spin-polarised, light settings) on 16 vCPUs (Intel Xeon), summing to 2.4 min.", "r²SCAN+rVV10 relaxation (18 atoms, 64 k-points, 6 steps): 88 s on 16 vCPUs (Intel Xeon).", "r²SCAN+rVV10 single point with band energies (18 atoms, 90 k-points, bands at 107 k-points): 34 s on 16 vCPUs (Intel Xeon).", "r²SCAN+rVV10 single point with density of states (18 atoms, 32 k-points, 256-point k-mesh for the density of states): 13 s on 16 vCPUs (Intel Xeon).", "r²SCAN+rVV10+SOC single point with density of states (18 atoms, 32 k-points, 256-point k-mesh for the density of states): 56 s on 16 vCPUs (Intel Xeon).", "Together these used 94 vCPU-minutes."]}}